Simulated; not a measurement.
{"property": "migration barrier of a dopant or an impurity", "host": "Si2N2O", "host_structure": "orthorhombic", "guest": "P", "defect": "interstitial P", "charge": -1, "unpaired_electrons": 0, "choice_of_charge": "A rough first look in r²SCAN tried the charges +5, +3, +1 and −1, and set aside +5, for which it had no lowest form that held its carriers. This one was taken as the lowest of the rest over part of the gap. It needn't be the stable one at a given Fermi level.", "definition": "The highest point of the lowest path that was found on which the guest can travel without end in at least one direction, counted from the defect's lowest form (a form is a relaxed local minimum), at a fixed charge and spin. As for diffusion in equilibrium, the path needn't pass through that form, though a guest that starts there has to get out of it first. The guest may take a host atom's site while that atom stays beside it (within 3.3 Å for the lowest form, unless the path has a lower one, and about 4.7 Å on the way, or 0.3 Å more in the larger cell). It leaves out the energy to form the defect, and any trapping at others.", "method": "Plane-wave PAW DFT in our DFT code, on the host's r²SCAN lattice, with the supercell fixed and all atoms free. Forms were relaxed from many starts and joined by climbing-image elastic bands, in r²SCAN at 420 eV, in 80 sites with one mean-value k-point. The search then went on from its low forms and hops in 240 sites with the Γ point. In all it took 198 relaxations and 162 bands in r²SCAN. r²SCAN's barrier is from single points on the deciding structures, at 520 eV with one mean-value k-point. HSE06's adds to each of those the change from r²SCAN to HSE06 in the 80-site cell, where both relaxed the forms and the bands. HSE06 had no search of its own. The barrier has no spin polarisation. Single points at 420 eV, with the searches' k-points, then tested the lowest form and the highest saddle against r²SCAN's triplet and, if that lay under 2.5 eV above, against a start with opposite spins. Warnings about magnetism can come from those. A charged cell has a uniform background, and no correction, which would nearly cancel in a barrier. There is no zero-point, thermal, spin–orbit or added dispersion term.", "known_errors": "Against measured barriers of interstitials, r²SCAN missed 13 in covalent semiconductors, mostly silicon, by 0.11 eV on average (at worst 0.75 too low); 5 of H, Li and He in TiO₂, SnO₂ and In₂O₃ by 0.42 eV on average (at worst 1.15 too low); and 10 loosely measured ones, most in nitrides, by 0.43 eV on average (at worst 1.15 too low). HSE06 did about as well. None was of a halogen or in HfO₂, ZrO₂ or Al₂O₃, and a measured barrier can include trapping or be along a harder direction. The search can miss a lower form or path. A second one, with other random starts and twice the effort, moved 3 of 97 barriers by over 0.1 eV. VASP, on the same structures, came within 0.02 eV of 18 r²SCAN barriers of closed-shell defects in hosts with a gap, on average, and 0.11 at worst.", "migration_barrier_eV": {"r2SCAN": 1.48, "HSE06": 1.38}, "r2SCAN_barrier_is_for_travel": "along [0 0 1]", "directions": {"about": "These are r²SCAN's as relaxed, and those by extent count from form A. Directions and planes are in the conventional cell, and stand for their equivalents, which together may span more dimensions than one path does. All but the lowest had a lighter search, and so are upper bounds.", "r2SCAN_barriers_by_extent_of_travel_eV": {"along [0 0 1]": 1.47, "in all three dimensions": 3.19}}, "path": {"about": "Structures and energies here are r²SCAN's as relaxed, before the final single points, and energies count from form A. A letter stands for all of a form's copies by symmetry, and a hop may be taken either way. Up to five of the lowest forms are listed, with those on the path. Other atoms than those named may lie well off their sites.", "forms": {"A": {"r2SCAN_energy_eV": 0.0, "is": "P 1.0 Å from a site of O, with a displaced O atom 1.6 Å from it. Nearest to the guest are 1 O at 1.57 Å."}, "B": {"r2SCAN_energy_eV": 0.4, "is": "P 0.8 Å from a site of O, with a displaced O atom 1.6 Å from it. Nearest to the guest are 1 O at 1.56 Å."}, "C": {"r2SCAN_energy_eV": 0.6, "is": "P between the sites, with a displaced O atom 1.7 Å from it. Nearest to the guest are 1 O at 1.71 Å."}, "D": {"r2SCAN_energy_eV": 0.79, "is": "P between the sites. Nearest to the guest are 1 O at 1.96 Å and 2 Si at 2.22 Å."}, "E": {"r2SCAN_energy_eV": 0.83, "is": "P between the sites, with a displaced N atom 1.7 Å from it. Nearest to the guest are 1 N at 1.69 Å."}, "F": {"r2SCAN_energy_eV": 0.86, "is": "P between the sites. Nearest to the guest are 1 N at 1.98 Å, 2 Si at 2.32 to 2.40 Å and 1 O at 2.47 Å."}, "G": {"r2SCAN_energy_eV": 0.9, "is": "P between the sites. Nearest to the guest are 1 N at 1.99 Å and 2 Si at 2.18 to 2.26 Å."}, "H": {"r2SCAN_energy_eV": 1.03, "is": "P between the sites. Nearest to the guest are 1 O at 1.72 Å and 1 Si at 2.11 Å."}, "I": {"r2SCAN_energy_eV": 1.2, "is": "P between the sites. Nearest to the guest are 1 N at 2.00 Å and 2 Si at 2.25 to 2.27 Å."}}, "hops": [{"hop": 1, "between": ["A", "B"], "largest_moves": "O by 1.7 Å and P by 0.7 Å", "r2SCAN_energies_along_it_eV": [0.0, 0.68, 0.49, 0.48, 0.44, 0.4]}, {"hop": 2, "between": ["C", "B"], "largest_moves": "O by 1.1 Å", "r2SCAN_energies_along_it_eV": [0.6, 0.71, 0.59, 0.45, 0.4]}, {"hop": 3, "between": ["C", "H"], "largest_moves": "O by 2.0 Å and P by 0.6 Å", "r2SCAN_energies_along_it_eV": [0.6, 0.71, 0.93, 1.13, 1.27, 1.13, 1.03]}, {"hop": 4, "between": ["I", "H"], "largest_moves": "P by 1.4 Å", "r2SCAN_energies_along_it_eV": [1.2, 1.47, 1.32, 1.16, 1.03], "is_the_highest": true}, {"hop": 5, "between": ["I", "G"], "largest_moves": "P by 0.6 Å", "r2SCAN_energies_along_it_eV": [1.2, 1.22, 1.14, 0.95, 0.9]}, {"hop": 6, "between": ["G", "F"], "largest_moves": "P by 0.8 Å", "r2SCAN_energies_along_it_eV": [0.9, 1.04, 1.31, 1.02, 0.86]}, {"hop": 7, "between": ["F", "C"], "largest_moves": "P by 1.3 Å and O by 1.2 Å", "r2SCAN_energies_along_it_eV": [0.86, 1.04, 0.93, 0.95, 0.75, 0.6]}], "a_sequence_of_hops_that_repeats": [1, 2, 3, 4, 5, 6, 7, 2, 1], "at_the_highest_saddle": "Nearest to the guest are 1 N at 2.11 Å, 1 O at 2.39 Å and 3 Si at 2.50 to 2.52 Å."}, "r2SCAN_as_relaxed_by_sites_in_the_supercell_eV": {"80": 1.52, "240": 1.47, "80, for the larger cell's form and saddle": 1.52}, "structures": {"about": "The cells are the host's r²SCAN ones. The atoms are those within 4.5 Å of the guest, in Å from it, as r²SCAN relaxed them. The saddle needn't lie beside the lowest form.", "space_group": "Cmc2_1 (36)", "conventional_cell_ang": [[8.884, 0.0, 0.0], [0.0, 5.501, 0.0], [0.0, 0.0, 4.856]], "supercell_ang": [[8.884, 11.003, 0.0], [8.884, -11.003, 0.0], [8.884, 0.0, -14.568]], "lowest_form": ["P 0.00 0.00 0.00", "O 0.00 0.49 -1.49", "Si 1.74 -1.24 0.25", "Si -1.74 -1.24 0.25", "N 2.83 -0.09 -0.49", "N -2.83 -0.09 -0.49", "N -2.04 -1.46 1.94", "N 2.04 -1.46 1.94", "Si 2.94 1.47 0.24", "Si -2.94 1.47 0.24", "N 1.93 2.66 -0.52", "N -1.94 2.67 -0.52", "O 0.00 2.24 2.48", "N 2.55 1.32 1.93", "N -2.55 1.32 1.93", "N 1.99 -2.80 -0.50", "N -1.99 -2.80 -0.50", "Si 2.94 -0.19 -2.20", "Si -2.94 -0.19 -2.20", "Si 1.54 2.52 -2.20", "Si -1.54 2.53 -2.20", "O 0.00 2.58 -2.69", "N 2.00 -1.44 -2.93", "N -2.00 -1.44 -2.93", "Si 1.58 -2.92 -2.16", "Si -1.58 -2.92 -2.16", "Si 2.91 -0.19 2.69", "Si -2.91 -0.19 2.69", "O 0.00 -3.22 -2.38", "Si 1.58 2.54 2.67", "Si -1.58 2.54 2.67", "O 0.00 -3.22 2.43", "N 2.51 1.31 -2.94", "N -2.52 1.31 -2.94", "Si -1.58 -2.94 2.68", "Si 1.58 -2.94 2.68", "Si 1.57 4.18 0.23", "Si -1.57 4.18 0.23"], "highest_saddle": ["P 0.00 0.00 0.00", "N 1.43 1.53 -0.23", "O -0.53 -2.33 0.11", "Si 1.12 -2.19 0.43", "Si 0.95 1.26 -1.93", "Si 2.46 0.25 0.49", "N 2.53 -1.33 -0.26", "O -0.58 1.34 -2.51", "O -0.45 1.13 2.81", "N -2.55 1.67 -0.37", "N 2.16 0.25 2.21", "N -3.00 -1.15 -0.30", "Si -2.10 -2.43 0.44", "Si -2.12 1.50 -2.03", "Si 1.07 3.08 0.50", "N 2.04 0.16 -2.71", "Si -3.35 0.37 0.44", "O -0.50 3.38 0.20", "Si 1.14 1.43 2.93", "Si 2.52 -1.34 -1.97", "N 1.43 -2.47 2.14", "N -2.97 0.23 2.12", "Si -2.09 3.11 0.44", "Si -2.03 1.46 2.90", "N 1.44 2.96 2.17", "N 1.49 -2.54 -2.70", "Si 2.41 -1.30 2.93", "O 3.98 0.82 0.24", "N -3.03 0.22 -2.73", "N -2.44 -2.53 2.12", "Si -3.37 -1.30 -1.97", "N 1.47 -3.84 -0.27", "N 1.46 2.87 -2.67", "N -2.42 2.96 2.12", "N -2.45 -2.54 -2.72"]}, "warnings_in_any_run_including_those_set_aside": {"cutoff_below_recommended": "The cutoff of 420 eV is below the recommended 500 eV.", "neb_end_point": "The last end point is at least 0.193 eV higher than another geometry on the same side of the energy maximum, so the barrier from this end point is underestimated.", "barrier_in_doubt": "The path is highest at an end point, so it has no barrier, to the accuracy of force_tolerance.", "lost_moment": "An atom or the cell lost its initial magnetic moment."}, "run_times": ["a first look at one charge, with several r²SCAN relaxations side by side, in our DFT code (81 atoms): 245 s on 16 vCPUs (AMD EPYC).", "a stretch of the search, which is many r²SCAN relaxations and elastic bands, in our DFT code, 4 runs (81 to 241 atoms): 1,842 to 6,458 s each on 16 vCPUs (AMD EPYC).", "r²SCAN single point, in our DFT code, 2 runs (81 atoms): 10 to 13 s each on 16 vCPUs (AMD EPYC).", "r²SCAN single point, at the higher cutoff and on the finer mesh, in our DFT code, 3 runs (241 atoms): 37 to 44 s each on 16 vCPUs (AMD EPYC).", "relaxations in r²SCAN and then in HSE06, in our DFT code (81 atoms): 64 s on 16 vCPUs (AMD EPYC).", "elastic bands in r²SCAN and then in HSE06, with their ends' relaxations, in our DFT code, 2 runs (81 atoms): 258 to 329 s each on 16 vCPUs (AMD EPYC).", "HSE06 single point, in our DFT code (81 atoms): 31 s on 16 vCPUs (AMD EPYC).", "r²SCAN single points that test a closed shell against spin-polarised states, in our DFT code (241 atoms): 160 s on 16 vCPUs (AMD EPYC).", "r²SCAN and HSE06 single points that test a closed shell against spin-polarised states, in our DFT code, 2 runs (81 atoms): 124 to 142 s each on 16 vCPUs (AMD EPYC)."]}